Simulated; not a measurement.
{"formula": "BaCaPb", "space_group": "Pnma", "property": "Bader charges", "method": {"name": "r²SCAN, with Bader's analysis of the density", "program": "our DFT code", "known_error": "In our tests on over 100 crystals, our DFT code's and VASP's mean charges of an element differed by 0.01 e in the median, and by about 0.3 e at most, in perchlorates, where our DFT code's match a calculation with all the electrons."}, "notes": ["A Bader charge is not an oxidation state: in a salt it's usually smaller, and in an alloy it also counts how the atoms share the space.", "Our own script averages the atoms' charges, and gives any maximum of the density on a bond between two like atoms of a non-metal or metalloid to those atoms.", "The values leave out spin–orbit coupling.", "The remaining notes are on the crystal's structure and ground state.", "The ground state's two gaps alone don't show whether spin–orbit coupling has inverted the bands.", "Without spin–orbit coupling, the gap in r²SCAN of a compound of Pb, Bi or Po can be far wider than the real one, as it is in PbTe and Bi₂Te₃.", "With spin–orbit coupling a gap in r²SCAN is usually too narrow, unless the bands are inverted, so it needn't be nearer the real one than the gap without."], "values": {"mean_charges_e": {"Ba": 1.16, "Ca": 1.3, "Pb": -2.45}, "mean_basin_volumes_Å3": {"Ba": 34.0, "Ca": 18.0, "Pb": 64.8}}, "structure": {"cell": {"a": 8.955, "b": 5.354, "c": 9.745}, "sites": [["Ba", "4c", 0.0208, 0.25, 0.1816], ["Ca", "4c", 0.144, 0.25, 0.5724], ["Pb", "4c", 0.2758, 0.25, 0.8927]], "relaxed_in": "r²SCAN", "starting_structure": "a calculated one from the Materials Project"}, "ground_state": {"method": "r²SCAN", "program": "our DFT code", "energy_above_hull_meV_per_atom": 0, "magnetic_order": "none"}, "run_times": {"this_property": ["Our DFT code, r²SCAN single point with Bader charges (12 atoms, 90 k-points): 50 s on 4 vCPUs (Intel Xeon)."]}}